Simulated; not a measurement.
{"formula": "Rb3NaTi2Cl9", "space_group": "Cm", "property": "magnetic ground state among collinear orders", "method": {"name": "r²SCAN+U+rVV10 (U = 1.4 eV on Ti)", "program": "dft", "known_error": "On oxides and halides with a U in our tests, it told rightly whether a magnet has a net moment or is an antiferromagnet in 158 of 184, missed measured ordered moments by 0.3 μB on average, and gave an order to 10 of 11 that really have none. Its competing phases and elements may have used any of our builds. Put on one zero, their energies agreed within 0.13 meV per atom in nine of ten, but about one magnetic run in fifty ended in another state."}, "notes": ["The moments are spins alone, and a site's is that within a sphere whose radius is about 0.4 of its atom's shortest bond.", "A label such as Ti2 counts that element's sites, in the structure's order.", "In our tests on five chlorides and bromides, the gap in r²SCAN with a U was up to 1.5 eV too narrow.", "With a U, an order of the d orbitals can distort a crystal far more than it really does."], "caution": "Some of these results are doubtful; see the notes after them.", "structure": {"cell": {"a": 12.385, "b": 7.184, "c": 8.831, "beta": 90.21}, "sites": [["Rb", "2a", 0, 0, 0], ["Rb", "2a", 0.3278, 0, 0.6718], ["Rb", "2a", 0.66, 0, 0.3698], ["Na", "2a", 0.9979, 0, 0.513], ["Ti", "2a", 0.3311, 0, 0.1777], ["Ti", "2a", 0.665, 0, 0.8497], ["Cl", "2a", 0.1635, 0, 0.3189], ["Cl", "2a", 0.5059, 0, 0.0354], ["Cl", "2a", 0.8245, 0, 0.6857], ["Cl", "4b", 0.0787, 0.2569, 0.6934], ["Cl", "4b", 0.2581, 0.2412, 0.0075], ["Cl", "4b", 0.4024, 0.2406, 0.3368]], "relaxed_in": "r²SCAN+U+rVV10 (U = 1.4 eV on Ti)", "starting_structure": "a calculated one from the Alexandria database"}, "values": {"magnetic_order": "ferromagnetic", "kind_of_order_is_decided_in_this_method": false, "net_moment_μB_per_formula_unit": 3.0, "magnetisation_T": 0.089, "site_moments_μB": {"Ti2": 1.43, "Ti1": 0.93}, "list_of_orders": [{"order": "parallel spins", "energy_meV_per_magnetic_atom": 0}, {"order": "spins opposed in none of the Ti1–Ti2 pairs at 5.05 Å, none of the Ti2–Ti2 pairs at 7.16 Å and all of the Ti1–Ti2 pairs at 7.22 Å", "energy_meV_per_magnetic_atom": 0.6}, {"order": "spins opposed in 1/3 of the Ti1–Ti2 pairs at 5.05 Å, all of the Ti2–Ti2 pairs at 7.16 Å and none of the Ti1–Ti2 pairs at 7.22 Å", "energy_meV_per_magnetic_atom": 3.8}, {"order": "spins opposed in all of the Ti1–Ti2 pairs at 5.05 Å, none of the Ti2–Ti2 pairs at 7.16 Å and none of the Ti1–Ti2 pairs at 7.22 Å", "energy_meV_per_magnetic_atom": 23}]}, "ground_state": {"method": "r²SCAN+U+rVV10", "program": "dft", "energy_above_hull_meV_per_atom": 10}, "notes_on_the_results": {"notes": ["By their coarse meshes of k-points, the list's energies can be several meV off.", "The crystal's relaxation began in space group P-3m1 with 15 atoms in the primitive cell, and didn't keep that symmetry.", "The magnetic order is undecided, since the lowest states are too close to rank with confidence. One of them has opposed spins and no net moment, and the values are for another. The pairs that Cl bridges at over 140° are Ti–Cl–Ti at 5.05 Å (170 to 174°).", "This is the lowest state found from 13 collinear starts. The list's distances and energies, per Ti, are from rougher runs with fewer k-points, on the structure relaxed from parallel spins. With the full k-points, and relaxed only where that promised a gain, the best other state lies 0.6 meV per Ti higher. The list leaves out further states, from +4.1 up.", "The electrons with a U may settle in several states, and this is the lowest that a search found in this cell. The orbitals with a U have less symmetry than the starting structure, and the atoms were free to follow. A run that starts from free atoms' orbitals, with high parallel spins, ends instead in a metal. That lies 44 meV per atom above the lowest state that a search of the orbitals finds, with both on a starting guess that a learned potential had relaxed and DFT hadn't."]}}